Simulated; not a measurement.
{"formula": "BaW2TeO9", "space_group": "P2_1", "property": "phonon spectrum", "method": {"name": "harmonic phonons by finite displacements in r²SCAN", "program": "The DFT code for the forces and phonopy 4.13 for the interpolation, with our own scripts for the force constants and sums", "known_error": "In our tests of r²SCAN on insulators without moments, the highest optical frequency at Γ, without any longitudinal shift, was typically 1.3% from the measured one (91 crystals) and the entropy at 298 K 1.2% (62), with nine in ten within about 6 and 4%, but one soft polar mode was 30% too low."}, "notes": ["The force constants are from frozen waves at 8 distinct wavevectors, on a superlattice that is at least 11 Å across.", "The LO–TO splitting is from Born charges and ε∞ found by perturbation theory with r²SCAN.", "The optical frequencies at Γ are without the shift of the longitudinal modes.", "The sums over the modes are given whether or not the crystal survives to each temperature, and leave out anharmonicity and thermal expansion.", "An instability between the calculated wavevectors could be missed, as could a weak one to a uniform strain.", "The Debye temperature is that of a Debye spectrum with the same mean frequency, and can lie far from the usual one, which rests on the sound waves.", "The dispersion's lines are in the reciprocal axes of the conventional cell, and run from Γ up to the wave that doubles the primitive cell. A point with * is interpolated, which is least sure for the lowest branches, and can make a real mode imaginary. At ζ = 0 the longitudinal modes have their shift for that direction.", "Wavevectors q are in the reciprocal axes of the conventional cell.", "The values leave out spin–orbit coupling.", "The remaining notes are on the crystal's structure and ground state.", "A real form can lie above another if it is made at high pressure or temperature. DFT can also misrank two forms, as r²SCAN puts rutile above anatase, and hcp Co above bcc.", "In a wide-gap oxide of Ti, V, Nb, Ta, Mo or W, the gap in r²SCAN is typically 0 to 15% below the measured edge of absorption, by our tests."], "caution": "The crystal's structure or ground state is in some doubt; see the notes after the results.", "structure": {"cell": {"a": 5.518, "b": 7.471, "c": 8.914, "beta": 90.38}, "sites": [["Ba", "2a", 0.2339, 0, 0.4372], ["W", "2a", 0.2797, 0.5201, 0.2638], ["W", "2a", 0.2777, 0.6985, 0.8243], ["Te", "2a", 0.1231, 0.2588, 0.9134], ["O", "2a", 0.0117, 0.144, 0.7037], ["O", "2a", 0.0399, 0.4813, 0.8289], ["O", "2a", 0.0494, 0.3413, 0.1254], ["O", "2a", 0.2074, 0.6779, 0.0564], ["O", "2a", 0.2123, 0.7195, 0.6314], ["O", "2a", 0.2692, 0.3719, 0.416], ["O", "2a", 0.4668, 0.9047, 0.8562], ["O", "2a", 0.4826, 0.0463, 0.1712], ["O", "2a", 0.478, 0.6844, 0.3334]], "relaxed_in": "r²SCAN", "starting_structure": "a measured one from the Crystallography Open Database"}, "values": {"has_imaginary_modes": false, "highest_frequency_cm-1": 956, "optical_frequencies_at_gamma_cm-1": [44, 49, 56, 62, 66, 71, 77, 88, 91, 95, 98, 98, 106, 117, 121, 131, 140, 140, 157, 172, 176, 180, 180, 191, 193, 194, 210, 213, 222, 228, 230, 247, 251, 268, 272, 293, 295, 321, 327, 341, 353, 356, 361, 373, 385, 391, 410, 411, 421, 428, 466, 470, 477, 484, 500, 521, 550, 585, 608, 618, 626, 643, 665, 723, 723, 747, 763, 841, 859, 876, 886, 932, 934, 939, 951], "highest_longitudinal_frequency_at_gamma_cm-1": 954, "frequencies_at_zone_boundary_cm-1": {"q = (0, 0, 1/2)": [30, 37, 40, 44, 50, 51, 64, 66, 71, 73, 83, 87, 96, 100, 100, 108, 120, 120, 133, 138, 151, 162, 172, 175, 176, 179, 191, 192, 200, 207, 216, 219, 223, 233, 247, 256, 271, 274, 298, 299, 322, 328, 338, 350, 357, 373, 374, 379, 396, 412, 414, 429, 444, 470, 479, 480, 484, 501, 524, 554, 606, 609, 626, 626, 645, 686, 725, 727, 754, 762, 845, 861, 879, 894, 933, 939, 952, 952], "q = (1/2, 0, 1/2)": [35, 42, 55, 57, 66, 72, 76, 77, 85, 86, 87, 93, 95, 98, 103, 114, 119, 124, 131, 132, 143, 160, 170, 177, 181, 186, 188, 200, 204, 206, 223, 229, 238, 243, 260, 274, 279, 282, 306, 314, 318, 336, 347, 354, 362, 366, 372, 380, 381, 400, 415, 430, 439, 462, 464, 473, 499, 499, 521, 534, 609, 611, 632, 639, 678, 682, 701, 720, 767, 768, 847, 862, 879, 885, 927, 939, 941, 956], "q = (0, 1/2, 0)": [37, 37, 50, 50, 54, 54, 71, 71, 78, 78, 84, 84, 96, 96, 104, 104, 120, 120, 137, 137, 150, 150, 169, 169, 176, 176, 182, 182, 208, 208, 230, 230, 238, 238, 245, 245, 275, 275, 308, 308, 326, 326, 352, 352, 365, 365, 381, 381, 404, 404, 418, 418, 452, 452, 476, 476, 495, 495, 534, 534, 603, 603, 634, 634, 681, 681, 717, 717, 765, 765, 865, 865, 892, 892, 935, 935, 944, 944], "q = (0, 1/2, 1/2)": [40, 40, 48, 48, 60, 60, 68, 68, 73, 73, 88, 88, 97, 97, 109, 109, 115, 115, 136, 136, 148, 148, 167, 167, 177, 177, 185, 185, 209, 209, 230, 230, 237, 237, 246, 246, 272, 272, 313, 313, 323, 323, 347, 347, 366, 366, 375, 375, 405, 405, 427, 427, 449, 449, 477, 477, 495, 495, 531, 531, 604, 604, 635, 635, 681, 681, 712, 712, 764, 764, 862, 862, 885, 885, 937, 937, 948, 948], "q = (1/2, 0, 0)": [40, 54, 57, 59, 66, 69, 72, 74, 80, 83, 93, 95, 95, 101, 109, 109, 119, 120, 132, 134, 149, 160, 172, 173, 182, 182, 192, 193, 203, 208, 223, 232, 240, 244, 263, 272, 282, 285, 305, 306, 318, 337, 345, 355, 359, 367, 372, 373, 392, 396, 415, 424, 438, 462, 462, 472, 500, 501, 520, 539, 610, 612, 633, 640, 682, 685, 702, 710, 766, 771, 848, 867, 871, 886, 927, 940, 943, 954], "q = (1/2, 1/2, 1/2)": [44, 44, 61, 61, 65, 65, 76, 76, 83, 83, 96, 96, 102, 102, 110, 110, 118, 118, 128, 128, 159, 159, 177, 177, 183, 183, 189, 189, 209, 209, 219, 219, 239, 239, 264, 264, 273, 273, 309, 309, 331, 331, 356, 356, 359, 359, 378, 378, 392, 392, 423, 423, 446, 446, 466, 466, 499, 499, 531, 531, 603, 603, 624, 624, 663, 663, 742, 742, 763, 763, 856, 856, 882, 882, 933, 933, 948, 948], "q = (1/2, 1/2, 0)": [48, 48, 60, 60, 70, 70, 76, 76, 82, 82, 93, 93, 102, 102, 113, 113, 117, 117, 131, 131, 159, 159, 172, 172, 185, 185, 191, 191, 206, 206, 222, 222, 242, 242, 265, 265, 272, 272, 303, 303, 337, 337, 352, 352, 365, 365, 380, 380, 386, 386, 418, 418, 444, 444, 466, 466, 500, 500, 529, 529, 601, 601, 625, 625, 664, 664, 742, 742, 763, 763, 854, 854, 883, 883, 931, 931, 949, 949]}, "dispersion_cm-1": {"(ζ, 0, 0)": {"ζ = 0": [0, 0, 0, 44, 56, 57, 62, 71, 77, 77, 89, 91, 95, 98, 99, 108, 117, 121, 131, 140, 140, 158, 173, 176, 180, 180, 191, 194, 196, 211, 213, 223, 228, 232, 251, 254, 272, 289, 295, 305, 321, 327, 353, 355, 361, 373, 374, 385, 397, 410, 411, 423, 428, 467, 473, 477, 500, 501, 521, 560, 608, 614, 626, 643, 647, 684, 723, 729, 747, 767, 841, 875, 876, 887, 933, 934, 951, 952], "ζ = 1/4*": [31, 36, 44, 54, 58, 62, 70, 72, 76, 84, 88, 92, 96, 99, 111, 113, 117, 120, 127, 137, 144, 163, 167, 173, 181, 183, 193, 196, 200, 204, 216, 228, 236, 237, 261, 265, 269, 292, 298, 308, 319, 333, 349, 355, 363, 366, 374, 379, 393, 405, 414, 421, 432, 462, 468, 477, 500, 502, 520, 548, 609, 613, 629, 641, 666, 684, 713, 718, 758, 770, 845, 869, 877, 886, 929, 940, 944, 954], "ζ = 1/2": [40, 54, 57, 59, 66, 69, 72, 74, 80, 83, 93, 95, 95, 101, 109, 109, 119, 120, 132, 134, 149, 160, 172, 173, 182, 182, 192, 193, 203, 208, 223, 232, 240, 244, 263, 272, 282, 285, 305, 306, 318, 337, 345, 355, 359, 367, 372, 373, 392, 396, 415, 424, 438, 462, 462, 472, 500, 501, 520, 539, 610, 612, 633, 640, 682, 685, 702, 710, 766, 771, 848, 867, 871, 886, 927, 940, 943, 954]}, "(0, ζ, 0)": {"ζ = 0": [0, 0, 0, 44, 49, 57, 62, 66, 72, 77, 88, 91, 97, 98, 100, 106, 117, 121, 133, 140, 141, 157, 172, 178, 180, 182, 191, 193, 210, 213, 217, 222, 230, 247, 247, 253, 268, 293, 295, 301, 323, 341, 353, 356, 361, 369, 374, 385, 391, 410, 413, 421, 435, 466, 470, 484, 484, 505, 524, 550, 585, 617, 618, 637, 665, 680, 723, 742, 748, 763, 859, 874, 886, 893, 932, 935, 939, 953], "ζ = 1/4*": [23, 27, 40, 49, 50, 59, 66, 70, 70, 75, 85, 87, 95, 97, 102, 111, 116, 120, 135, 140, 142, 157, 166, 176, 178, 180, 186, 189, 209, 209, 224, 226, 233, 243, 247, 250, 266, 289, 300, 306, 320, 336, 353, 356, 362, 366, 375, 388, 395, 408, 415, 420, 439, 464, 471, 481, 487, 502, 527, 544, 592, 613, 624, 637, 670, 682, 720, 728, 758, 765, 860, 871, 888, 893, 933, 935, 940, 950], "ζ = 1/2": [37, 37, 50, 50, 54, 54, 71, 71, 78, 78, 84, 84, 96, 96, 104, 104, 120, 120, 137, 137, 150, 150, 169, 169, 176, 176, 182, 182, 208, 208, 230, 230, 238, 238, 245, 245, 275, 275, 308, 308, 326, 326, 352, 352, 365, 365, 381, 381, 404, 404, 418, 418, 452, 452, 476, 476, 495, 495, 534, 534, 603, 603, 634, 634, 681, 681, 717, 717, 765, 765, 865, 865, 892, 892, 935, 935, 944, 944]}, "(0, 0, ζ)": {"ζ = 0": [0, 0, 0, 44, 49, 57, 62, 67, 71, 77, 91, 92, 95, 99, 103, 117, 121, 123, 131, 140, 150, 159, 172, 176, 180, 181, 191, 193, 194, 213, 213, 222, 228, 230, 247, 251, 270, 272, 294, 295, 321, 327, 341, 353, 356, 368, 373, 385, 393, 411, 411, 428, 446, 470, 477, 484, 488, 500, 521, 555, 606, 608, 626, 628, 643, 686, 723, 732, 747, 766, 841, 865, 875, 897, 934, 937, 951, 953], "ζ = 1/4*": [19, 22, 37, 45, 47, 54, 57, 68, 71, 77, 86, 90, 96, 98, 102, 114, 119, 121, 132, 139, 150, 160, 172, 175, 179, 181, 190, 191, 197, 210, 217, 220, 224, 232, 247, 254, 270, 274, 296, 298, 321, 327, 340, 351, 357, 369, 376, 382, 395, 411, 412, 428, 445, 470, 477, 483, 485, 501, 523, 554, 606, 609, 626, 627, 644, 686, 724, 730, 750, 764, 843, 863, 877, 896, 933, 938, 952, 953], "ζ = 1/2": [30, 37, 40, 44, 50, 51, 64, 66, 71, 73, 83, 87, 96, 100, 100, 108, 120, 120, 133, 138, 151, 162, 172, 175, 176, 179, 191, 192, 200, 207, 216, 219, 223, 233, 247, 256, 271, 274, 298, 299, 322, 328, 338, 350, 357, 373, 374, 379, 396, 412, 414, 429, 444, 470, 479, 480, 484, 501, 524, 554, 606, 609, 626, 626, 645, 686, 725, 727, 754, 762, 845, 861, 879, 894, 933, 939, 952, 952]}}, "density_of_states": {"bin_width_cm-1": 50, "percent_of_modes": [3, 14, 9, 9, 8, 5, 6, 8, 5, 6, 3, 1, 5, 2, 3, 3, 0, 5, 4, 1]}, "mean_frequency_cm-1": 366, "mean_frequency_by_element_cm-1": {"Ba": 82, "W": 188, "Te": 181, "O": 457}, "debye_temperature_of_the_mean_frequency_K": 702, "widest_gap_cm-1": 69, "branch_groups": [{"branches": 58, "range_cm-1": [0, 505], "kinetic_energy_percent": {"O": 61, "W": 19, "Ba": 10}}, {"branches": 2, "range_cm-1": [519, 579], "kinetic_energy_percent": {"O": 97}}, {"branches": 10, "range_cm-1": [585, 772], "kinetic_energy_percent": {"O": 95}}, {"branches": 4, "range_cm-1": [841, 897], "kinetic_energy_percent": {"O": 91}}, {"branches": 4, "range_cm-1": [927, 956], "kinetic_energy_percent": {"O": 96}}], "zero_point_energy_meV_per_atom": 68.0, "vibrational_free_energy_meV_per_atom": {"50 K": 68, "100 K": 65, "200 K": 53, "298 K": 33, "600 K": -63, "1000 K": -245}, "vibrational_entropy_J_per_K_mol_atoms": {"50 K": 2.7, "100 K": 7.4, "200 K": 15.9, "298 K": 22.7, "600 K": 37.4, "1000 K": 49.4}, "isochoric_heat_capacity_J_per_K_mol_atoms": {"50 K": 4.6, "100 K": 9.3, "200 K": 15.3, "298 K": 18.7, "600 K": 22.8, "1000 K": 24.1}, "isochoric_specific_heat_at_298_K_J_per_g_K": 0.314, "mean_on_site_force_constant_N_per_m": {"Ba": 70, "W": 796, "Te": 410, "O": 257}, "rms_displacement_along_one_axis_at_298_K_Å": {"Ba": 0.115, "W": 0.076, "Te": 0.081, "O": 0.104}, "rms_displacement_along_one_axis_at_0_K_Å": {"Ba": 0.042, "W": 0.03, "Te": 0.034, "O": 0.06}, "rms_displacement_by_axis_at_298_K_Å": {"Ba": {"a": 0.142, "b": 0.103, "c": 0.094}, "W": {"a": 0.081, "b": 0.076, "c": 0.071}, "Te": {"a": 0.077, "b": 0.082, "c": 0.084}, "O": {"a": 0.11, "b": 0.102, "c": 0.1}}}, "ground_state": {"method": "r²SCAN", "program": "dft", "energy_above_hull_meV_per_atom": 8, "magnetic_order": "none"}, "notes_on_the_results": {"notes": ["The zone's boundary is listed only where a wave doubles the cell. The softest mode there has 52% of its kinetic energy on W, 23% on O and 19% on Te, and moves the atoms mostly along a. O moves furthest.", "The remaining notes are on the crystal's structure and ground state.", "The crystal lies 8 meV per atom above another structure of this formula, in space group Pnma."]}, "run_times": {"this_property": ["r²SCAN single point (26 atoms, 32 k-points): 35 s on 4 vCPUs (AMD EPYC).", "r²SCAN single point, 351 runs: from 9 s (26 atoms, 32 k-points) to 35 s (52 atoms, 16 k-points) on 16 vCPUs, summing to 2.1 h.", "r²SCAN DFPT permittivity and Born charges with their ground state (26 atoms, 24 k-points, further k-points of its own for the field's response): 21 s on 16 vCPUs (AMD EPYC).", "phonopy, phonon spectrum and thermal properties from given force constants (26 atoms): 7 s on 4 vCPUs (AMD EPYC).", "phonopy, phonon density of states from given force constants (26 atoms): 3 s on 4 vCPUs (AMD EPYC).", "phonopy, phonon dispersion from given force constants (26 atoms): 1 s on 4 vCPUs (AMD EPYC).", "Together these used 34 vCPU-hours."]}}